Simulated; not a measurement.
{"formula": "W3Rh5", "space_group": "Cmmm", "property": "orbital make-up of the electronic states", "method": {"name": "r²SCAN, with Löwdin's projections of the states", "program": "our DFT code", "known_error": "In our tests on 61 crystals, our DFT code and VASP agreed within 0.05 eV on a centre and 1 point on a share nine times in ten, but another choice of orbitals often changes a share by 10 to 60% of itself, and typically moves a centre by 0.1 eV, or by 0.3 for an early metal's d and 0.7 for a metal's p."}, "notes": ["Our DFT code projects the states on free atoms' orbitals, made orthogonal by Löwdin's method, and our own script averages over energy, so counts and shares are approximate.", "A shell's centre is the mean energy of the middle 80% of its filled states, over all its element's atoms, and its marks are the means around their 10% and 90% points. Its count includes its share of the bonds, so a formally empty shell has one too.", "Energies are from the Fermi level, and states are counted down to −12 eV, or −17 for W 5d. A shell may have gaps between its marks, so its centre is a mean and needn't be a level. Weight in a distant band can pull a mark far out, and the centre too.", "Densities of states are of both spins, and are converged to about 5%, except beside narrow peaks and in dips. Those at the Fermi level are averaged over about 0.1 eV, so beside a steep edge they take in its tail.", "The rest of the states lies in shells that aren't named, such as most elements' outer s, or in no orbital, as between the atoms. Most metals' empty p shells aren't projected on, so their neighbours' counts and shares take in part of that weight.", "These states are calculated without spin–orbit coupling, which would split W 5d."], "structure": {"cell": {"a": 7.72, "b": 7.766, "c": 3.839}, "sites": [["W", "2a", 0, 0, 0], ["W", "4h", 0.2541, 0, 0.5], ["Rh", "2b", 0.5, 0, 0], ["Rh", "4e", 0.25, 0.25, 0], ["Rh", "4j", 0, 0.2464, 0.5]], "relaxed_in": "r²SCAN", "starting_structure": "a calculated one from the Alexandria database"}, "values": {"filled_shells": {"W 5d": {"electrons_per_atom": 4.8, "centre_eV": -3.29, "lower_mark_eV": -5.8, "upper_mark_eV": -0.8}, "Rh 4d": {"electrons_per_atom": 8.2, "centre_eV": -3.4, "lower_mark_eV": -5.7, "upper_mark_eV": -1.1}}, "states_at_the_fermi_level_per_eV_per_atom": 0.79, "mean_states_per_eV_per_atom_in_ranges_from_the_fermi_level": {"−1.5 to 0 eV": 0.85, "−0.3 to 0 eV": 0.61, "0 to 0.3 eV": 0.7, "0 to 1.5 eV": 0.93}, "shares_at_the_fermi_level_percent": {"Rh 4d": 54, "W 5d": 39, "the rest": 7}, "states_at_the_fermi_level_per_eV_per_atom_of_its_element": {"W 5d": 0.82, "Rh 4d": 0.68}}, "ground_state": {"method": "r²SCAN", "program": "our DFT code", "energy_above_hull_meV_per_atom": 86, "magnetic_order": "none"}, "notes_on_the_results": {"notes": ["Within 1.5 eV of the Fermi level the density of states, per eV and atom and averaged over about 0.1 eV, is highest (1.18) at the lower end of that range. Within 1.5 eV of the Fermi level it is lowest (0.47) at −0.35 eV."]}, "run_times": {"this_property": ["Our DFT code, r²SCAN single point with density of states (8 atoms, 441 k-points, 2,448-point k-mesh for the density of states): 34 s on 16 vCPUs (Intel Xeon)."]}}